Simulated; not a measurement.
{"fragment": "Sc(MeCp)3", "formula": "ScC18H21", "abbreviations": {"MeCp": "methylcyclopentadienyl, C6H7"}, "face": "Al₃Sc(111)", "about": "Part of a network of reactions for the thermal atomic layer deposition of Al3Sc on itself. The slab was cut from the crystal at rev-vdW-DF2's lattice (a = 4.094 Å), and is 7.3 Å thick, with its lowest 50% of atoms held and Al and Sc outermost. In rev-vdW-DF2 it had the lowest surface energy of 9 endings of 5 low-index faces that aren't polar, each in its smallest cell, at chemical potentials midway between those of the film's equilibria with its two neighbouring solids. In rev-vdW-DF2's tests of this slab with Cl, CO and an adatom, a finer k-mesh than the energies' moved an energy of adsorption by up to 0.03 eV (2.3%), a wider cell (where the site was the same) by 0.04 eV (2.8%), and more held layers by 0.11 eV (7.6%), where the percentages are of those energies' mean size.", "method": "Plane-wave PAW DFT. rev-vdW-DF2 made the structures and vibrations, from starts that learned potentials proposed, and r²SCAN+rVV10, optB88-vdW and RPBE are single points on those structures. optB88-vdW is close kin to rev-vdW-DF2, so their agreement shows little, and RPBE has no dispersion, so it binds large fragments too weakly. A star marks what is adsorbed. Each fragment is alone in its cell on a clean face, where a film that grows is crowded and rough. Energies are electronic, with no zero-point energy unless they say so. The slab is Al84Sc28, with its lowest 56 atoms held, in a cell of 2.03 nm² by 27.5 Å, with a dipole correction. Its k-mesh is 2×2 shifted for structures and 2×2 shifted for energies, which are extrapolated from a Gaussian smearing of 0.2 eV. Each energy had a search for lower electronic states. rev-vdW-DF2's also tested for a magnet, and the other methods have spin only where it found one. Free molecules and solids were relaxed in rev-vdW-DF2 too, in cells and meshes of their own, and each method has one cutoff for them and the slab. Atoms count as bonded within 1.22 times the sum of their covalent radii plus 0.1 Å, and hollows of different stacking aren't told apart. Wavenumbers are with the slab held still, so by the reduced mass the stretch of a bond to one of its atoms is too low, by up to about half where that atom is much the lighter.", "search": "The learned potential PET-MAD relaxed 112 starts, which were made by bringing the free molecule down onto the face, so a form that lies behind a barrier isn't among them. It then tried 96 changes to the lowest. Another learned potential relaxed 144 more starts. DFT relaxed 4 of the proposed structures. Its metal stayed off the slab. ", "known_errors": ["Against 9 binding energies of H, O and small molecules on Ru, Rh and Ir, derived from measurements, the mean absolute error was 0.33 eV (29% of the mean size) in rev-vdW-DF2, 0.49 (43%) in r²SCAN+rVV10, 0.33 (29%) in optB88-vdW and 0.29 (25%) in RPBE. In rev-vdW-DF2, all of them were too strong. RPBE's error is mostly that of NH₃ and two alkanes, which it binds too weakly or not at all. In rev-vdW-DF2, 7 differences between them of over 0.2 eV (0.61 on average) were 25% off, and 100% had the right sign. So rev-vdW-DF2 missed our pass mark (0.2 eV and 25%, with differences under 50% off and 85% right in sign). Trends between faces are barely tested. No measured case had a halogen, a precursor or a large ligand, or was on Mo or a compound.", "In all 26 whole reactions that were checked against tabulated enthalpies (of metal halides, carbonyls and RuO₄), all four methods put the way from the gaseous precursor to the film too far uphill, by a mean 1.6 to 1.9 eV a molecule (47% to 57% of the mean size). Their spread doesn't show this error, and how it's shared among the steps is unknown.", "A random 75 early fragments were searched again, about three times as hard and from another seed. In rev-vdW-DF2 that found a state over 0.1 eV lower (3% of a mean formation energy) in 6 of them, by at most 0.8 eV. The larger ones among them had had about 50 to 65 starts on PET-MAD, where later ones have 112."], "adsorption_energy_eV": {"reaction": "Sc(MeCp)3(g) → Sc(MeCp)3*", "rev-vdW-DF2": -1.63, "r²SCAN+rVV10": -1.64, "optB88-vdW": -1.71, "RPBE": -0.14, "range": "1.57 eV, 123% of their mean size (0.08 eV without RPBE)", "signs": "agree"}, "formation_energy_eV": {"reaction": "Sc(solid) + 18 CH4(g) → Sc(MeCp)3* + 25.5 H2(g)", "rev-vdW-DF2": 14.56, "r²SCAN+rVV10": 16.78, "optB88-vdW": 14.28, "RPBE": 19.09, "range": "4.81 eV, 30% of their mean size (2.50 eV without RPBE)", "signs": "agree"}, "desorption": {"about": "Whole, by detailed balance with an ideal gas, assuming that every collision sticks with no barrier, on 15 sites a nm². It may react sooner. The adsorbate's atoms vibrate harmonically on a rigid slab, with imaginary modes and those under 50 cm⁻¹ raised to that, which understates the entropy of what is loosely bound.", "°C": [200, 300, 400], "rev-vdW-DF2_zero_point_change_on_adsorbing_eV": 0.0, "free_energy_of_adsorption_at_10_Pa_eV": {"rev-vdW-DF2": [-0.13, 0.18, 0.48], "r²SCAN+rVV10": [-0.14, 0.17, 0.47], "optB88-vdW": [-0.2, 0.1, 0.41]}, "log10_rate_constant_per_s": {"rev-vdW-DF2": [2.3, 5.2, 7.2], "r²SCAN+rVV10": [2.2, 5.1, 7.1], "optB88-vdW": [1.5, 4.5, 6.7], "range": [0.8, 0.7, 0.5]}, "unbound_at_this_structure_or_too_weakly_bound_for_a_rate_in": ["RPBE"]}, "in_rev-vdW-DF2": {"bonded": "C to 1 Sc (×5)", "bonds_to_the_slab_Å": {"C19–Sc(s)": [2.65], "C20–Sc(s)": [2.6], "C22–Sc(s)": [2.53], "C24–Sc(s)": [2.52], "C26–Sc(s)": [2.57]}, "own_bonds_Å": {"Sc1–C6": 2.49, "C2–C6": 1.5, "Sc1–C7": 2.44, "C6–C7": 1.42, "Sc1–C9": 2.43, "C7–C9": 1.42, "Sc1–C11": 2.46, "C9–C11": 1.42, "Sc1–C13": 2.48, "C6–C13": 1.42, "C11–C13": 1.42, "C15–C19": 1.5, "C19–C20": 1.42, "C20–C22": 1.42, "Sc1–C24": 2.49, "C22–C24": 1.43, "Sc1–C26": 2.56, "C19–C26": 1.43, "C24–C26": 1.45, "Sc1–C32": 2.47, "C28–C32": 1.5, "Sc1–C33": 2.46, "C32–C33": 1.42, "Sc1–C35": 2.45, "C33–C35": 1.42, "Sc1–C37": 2.46, "C35–C37": 1.42, "Sc1–C39": 2.46, "C32–C39": 1.42, "C37–C39": 1.42}, "bader_charge_e": -0.21, "bader_charges_e": {"Sc1": 1.68, "C2": 0.02, "C6": -0.12, "C7": -0.16, "C9": -0.16, "C11": -0.16, "C13": -0.16, "C15": 0.02, "C19": -0.1, "C20": -0.15, "C22": -0.17, "C24": -0.32, "C26": -0.3, "C28": 0.04, "C32": -0.13, "C33": -0.14, "C35": -0.17, "C37": -0.15, "C39": -0.16}, "work_function_eV": {"clean": 4.43, "with_it": 3.3}, "d_band_centre_of_the_bonded_atoms_when_clean_eV": 1.96, "largest_move_of_a_slab_atom_Å": 0.6, "wavenumbers_cm-1": "26 32 38 44 57 62 69 76 82 100 105 117 125 140 148 155 162 184 234 256 259 303 314 324 327 328 337 354 371 412 568 596 601 604 610 612 617 624 624 707 714 767 770 779 783 792 819 837 840 842 843 852 870 875 916 923 925 953 961 965 990 1008 1010 1013 1018 1023 1027 1038 1042 1044 1055 1060 1197 1213 1220 1224 1227 1236 1317 1333 1345 1347 1364 1365 1369 1370 1378 1384 1394 1400 1421 1422 1433 1434 1449 1453 1458 1479 1481 2905 2908 2936 2949 2965 2984 2997 3001 3015 3048 3072 3098 3105 3110 3117 3120 3124 3137 3138 3140 3157", "poses_and_their_eV_above_it_on_the_structures_mesh": [["C to 1 Sc (×5)", 0.0], ["C to 1 Sc (×5)", 0.02]], "structure_Å": "Sc1 0.00 0.00 4.91; C2 -1.15 -3.14 3.76; H3 -1.98 -3.23 4.47; H4 -0.87 -4.16 3.45; H5 -1.53 -2.64 2.85; C6 0.02 -2.43 4.36; C7 0.30 -2.27 5.75; H8 -0.34 -2.64 6.56; C9 1.54 -1.60 5.90; H10 2.03 -1.35 6.84; C11 2.04 -1.33 4.60; H12 2.98 -0.83 4.36; C13 1.10 -1.83 3.66; H14 1.20 -1.79 2.57; C15 1.60 3.61 3.21; H16 1.43 4.60 2.77; H17 2.59 3.26 2.88; H18 1.63 3.72 4.30; C19 0.52 2.64 2.82; C20 -0.86 2.94 2.66; H21 -1.29 3.94 2.72; C22 -1.59 1.73 2.53; H23 -2.67 1.65 2.50; C24 -0.66 0.64 2.60; H25 -0.89 -0.40 2.39; C26 0.66 1.22 2.76; H27 1.61 0.69 2.71; C28 -2.96 -0.70 6.65; H29 -3.43 -0.91 5.67; H30 -3.75 -0.32 7.31; H31 -2.61 -1.65 7.07; C32 -1.84 0.29 6.53; C33 -0.63 0.31 7.27; H34 -0.33 -0.44 8.00; C35 0.13 1.44 6.89; H36 1.11 1.72 7.28; C37 -0.62 2.15 5.91; H38 -0.33 3.08 5.43; C39 -1.83 1.45 5.69; H40 -2.63 1.74 5.02; Sc(s) -0.20 1.81 0.41"}, "run_times": ["a search for a fragment's poses with the learned potential PET-MAD (152 atoms): 3,182 s on 16 vCPUs (AMD EPYC).", "relaxations with a learned potential, and not DFT (152 atoms): 48 s on one shared H100.", "rev-vdW-DF2 relaxation of a slab, 5 runs (112 to 152 atoms): 53 to 752 s each on 16 vCPUs (AMD EPYC).", "rev-vdW-DF2 single point on a slab, with a search for lower electronic states, 3 runs (112 to 152 atoms): 47 to 405 s each on 16 vCPUs (AMD EPYC).", "r²SCAN+rVV10 single point on a slab, with a search for lower electronic states, 2 runs (112 to 152 atoms): 153 to 166 s each on 16 vCPUs (AMD EPYC).", "optB88-vdW single point on a slab, with a search for lower electronic states, 2 runs (112 to 152 atoms): 37 to 120 s each on 16 vCPUs (AMD EPYC).", "RPBE single point on a slab, with a search for lower electronic states, 2 runs (112 to 152 atoms): 37 to 61 s each on 16 vCPUs (AMD EPYC).", "rev-vdW-DF2 force constants of an adsorbate by finite differences in the DFT code, 7 runs (152 atoms): 1,091 to 1,991 s each on 16 vCPUs (AMD EPYC, Intel Xeon)."]}